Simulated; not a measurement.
{"formula": "CdIn2Te4", "space_group": "I-4", "property": "an insulator's optical gap, which is its quasiparticle gap less the exciton's binding", "method": {"name": "G₀W₀ with the Wannier–Mott model, starting from the crystal as relaxed in r²SCAN+rVV10", "program": "dft", "as_run": ["Optical gap by G₀W₀, with the Wannier–Mott model in place of the Bethe–Salpeter equation, in the DFT code, from r²SCAN's states on its structure from r²SCAN+rVV10. Spin–orbit coupling, phonons and the ions' screening are left out."], "by_quantity": ["optical gap: G₀W₀ and the Wannier–Mott model, for the lowest exciton, which may be dark or indirect; with the binding by the Wannier–Mott model"], "in_general": "The lowest singlet exciton's binding energy is taken off G₀W₀'s gap from r²SCAN, which copper can make 1 eV too low. Spin–orbit coupling, phonons and the ions' screening are left out. The result missed 45 measured optical gaps above 3 eV by 0.4 eV on average, against HSE06's 0.8. It was 0.3 eV too high in d⁰ and f⁰ oxides under 5 eV, probably partly because our basis is incomplete, and averaged 0.3 too low above 5 eV. The DFT code calculates the quasiparticle levels and solves the equation. Our own scripts extrapolate both in k-points and basis, subtract the binding from the gap, and use the Wannier–Mott formula for an exciton that is too wide.", "caveats": ["No parameter was fitted to measurement, but r²SCAN is G₀W₀'s usual start here because it came nearest to measured gaps in tests, which may have included this crystal."]}, "notes": ["Optical gap by G₀W₀, with the Wannier–Mott model in place of the Bethe–Salpeter equation, in the DFT code, from r²SCAN's states on its structure from r²SCAN+rVV10. Spin–orbit coupling, phonons and the ions' screening are left out."], "values": {"optical_gap_by_G₀W₀_and_the_Wannier–Mott_model_in_eV": "1.85 (with the binding by the Wannier–Mott model)", "energy_of_the_lowest_direct_exciton_by_G₀W₀_and_the_Wannier–Mott_model_in_eV": 1.85, "excess_of_the_least_direct_gap_over_the_band_gap_by_G₀W₀_before_the_exciton_in_eV": 0, "binding_energy_of_the_exciton_that_the_optical_gap_counts_in_eV": "0.02 (by the Wannier–Mott model)", "band_gap_by_G₀W₀_before_the_exciton_in_eV": 1.87, "is_found_to_have_a_dark_or_weak_lowest_exciton_with_no_bright_line_within_0.4_eV_(counted_as_no_if_its_brightness_isn't_calculated)": false}, "structure": {"cell": {"a": 6.292, "c": 12.475}, "sites": [["Cd", "2a", 0, 0, 0], ["In", "2b", 0, 0, 0.5], ["In", "2c", 0, 0.5, 0.25], ["Te", "8g", 0.2236, 0.2721, 0.6376]], "relaxed_in": "r²SCAN+rVV10", "starting_structure": "a measured one from the Crystallography Open Database"}, "notes_on_the_results": {"notes": ["Band gap by G₀W₀: 1.87 eV, direct, at Γ.", "The bands' curvature at r²SCAN's least direct gap suggests an exciton with a radius of 52 Å, too wide for the equation's k-meshes, so the equation wasn't tried. The Wannier–Mott model stands in, with r²SCAN's masses and an electronic permittivity of 8.47 by perturbation theory. It gives a binding energy of 0.02 eV. The exciton's brightness isn't calculated.", "Optical gap: 1.85 eV, with a numerical error of about 0.05 eV.", "Spin–orbit coupling narrows r²SCAN's gap by 0.27 eV, which isn't included."], "on_the_method": {"caveats": ["The bands' curvature at r²SCAN's least direct gap suggests an exciton with a radius of 52 Å, too wide for the equation's k-meshes, so the equation wasn't tried. The Wannier–Mott model stands in, with r²SCAN's masses and an electronic permittivity of 8.47 by perturbation theory. It gives a binding energy of 0.02 eV."], "uncertainty_of_the_calculation": {"optical gap": "0.05 eV"}}}, "run_times": {"this_calculation": ["G₀W₀@r²SCAN quasiparticle energies with their ground state, 3 runs (7 atoms): from 17 s (32 k-points, 616 bands, 100 eV screening cutoff) to 40 s (4 k-points, 2,413 bands, 260 eV screening cutoff) on 16 vCPUs (AMD EPYC), summing to 89 s.", "G₀W₀@r²SCAN quasiparticle energies with their ground state, 3 runs (7 atoms, 4 k-points): from 13 s (616 bands, 100 eV screening cutoff) to 39 s (1,251 bands, 165 eV screening cutoff) on 4 vCPUs (Intel Xeon), summing to 74 s.", "r²SCAN+rVV10 single point with band energies (7 atoms, 36 k-points, bands at 9 k-points): 10 s on 4 vCPUs (Intel Xeon).", "r²SCAN single point, 2 runs (7 atoms): 8 s (36 k-points) and 15 s (144 k-points) on 4 vCPUs (Intel Xeon).", "r²SCAN single point with band energies, 3 runs (7 atoms): from 8 s (36 k-points, bands at 3 k-points) to 29 s (144 k-points, bands at 53 k-points) on 4 vCPUs (Intel Xeon), summing to 57 s.", "r²SCAN DFPT permittivity and Born charges with their ground state (7 atoms, 200 k-points, 480-point k-mesh for the field's response in a reduced basis, 1,120-point k-mesh for the sum of the electric susceptibility): 3.6 min on 16 vCPUs (AMD EPYC).", "r²SCAN+SOC single point with band energies (7 atoms, 36 k-points, with a search for the band edges over many further k-points): 12 s on 16 vCPUs (AMD EPYC).", "Together these used 96 vCPU-minutes."]}}